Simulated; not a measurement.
{"formula": "Mg2NiO3", "space_group": "C2/m", "property": "magnetic ordering temperature, exchange couplings and magnons", "method": {"name": "r²SCAN+U (U = 2.4 eV on Ni) fit to collinear orders' energies, with a classical Monte Carlo", "program": "The DFT code and UppASD 6.0.2", "known_error": "On oxides and fluorides with a U it was mostly too low, and came within a quarter of the measured ordering temperature for 7 of 9 in our first test but only 1 of 11 in a second, where it gave 0.1 to 2 times the measured one, and it was far too high for a ferromagnetic iodide."}, "notes": ["The couplings are from the energies of collinear orders, with the relaxed crystal held. 20 runs were made, in cells of up to 24 atoms. The k-meshes have 45 to 100 points.", "The magnons are from linear spin-wave theory without anisotropy.", "The Curie–Weiss temperature is much rougher than an ordering temperature, and can have the wrong sign where couplings compete.", "A coupling's neighbours are the number of such pairs that an atom of its first site has, on average.", "With the same couplings, quantum spins S would have mean-field and Curie–Weiss temperatures (S + 1)/S times as large as these classical ones.", "With a U the couplings and magnons may still be too strong. Classical spins order too low, which can hide that in the temperature.", "The remaining notes are on the crystal's structure and ground state.", "In our tests on oxides of divalent Mn or Ni, the gap in r²SCAN with a U was mostly too narrow, by up to 1.8 eV.", "r²SCAN+U can choose the wrong magnetic order, or give one to a crystal that really has none."], "values": {"neel_temperature_K": 20, "mean_field_temperature_K": 34, "curie_weiss_temperature_K": 19, "model_keeps_the_order": true, "magnon_bandwidth_meV": 15, "fastest_magnon_speed_km_per_s": 1.4, "slowest_magnon_speed_km_per_s": 0.79, "mean_spins_with_what_they_induce_μB": {"Ni": 2.0}, "chief_couplings": [{"pair": "Ni–Ni", "distance_Å": 2.97, "neighbours": 3, "spins": "parallel", "J_meV": 2.59}, {"pair": "Ni–Ni", "distance_Å": 5.13, "neighbours": 2, "spins": "opposed", "J_meV": 0.07}, {"pair": "Ni–Ni", "distance_Å": 5.13, "neighbours": 2, "spins": "opposed", "J_meV": 0.02}, {"pair": "Ni–Ni", "distance_Å": 5.14, "neighbours": 6, "spins": "parallel", "J_meV": 0.05}, {"pair": "Ni–Ni", "distance_Å": 5.93, "neighbours": 2, "spins": "parallel", "J_meV": -0.64}, {"pair": "Ni–Ni", "distance_Å": 5.93, "neighbours": 4, "spins": "opposed", "J_meV": -0.44}, {"pair": "Ni–Ni", "distance_Å": 6.63, "neighbours": 6, "spins": "opposed", "J_meV": -0.05}]}, "structure": {"cell": {"a": 5.144, "b": 8.91, "c": 5.127, "beta": 109.53}, "sites": [["Mg", "2a", 0, 0, 0], ["Mg", "2d", 0, 0.5, 0.5], ["Mg", "4g", 0, 0.3317, 0], ["Ni", "4h", 0, 0.1664, 0.5], ["O", "4i", 0.2524, 0, 0.7525], ["O", "8j", 0.25, 0.3341, 0.7524]], "relaxed_in": "r²SCAN+U (U = 2.4 eV on Ni)", "starting_structure": "a calculated one from the Alexandria database"}, "ground_state": {"method": "r²SCAN+U", "program": "dft", "energy_above_hull_meV_per_atom": 7, "magnetic_order": "antiferromagnetic"}, "notes_on_the_results": {"notes": ["They are fitted to E = −Σ J e·e over pairs of unit vectors, so a positive J favours parallel spins. There are 11 couplings, out to 6.6 Å, which take in those of longer bonds. The fit has no separate term for one bond within that reach. The fit misses the energies by 0.00 meV per spin, where those energies span 7.4 meV per spin.", "All of one atom's couplings add up to: Ni +8.67 meV. In such a sum each counts as positive where it favours this order. In the model, parallel spins lie 1.9 meV per spin above this order, with the structure held.", "In the model this order is stable against every small turn, so no spiral, canting or other order lies lower."]}, "run_times": {"this_property": ["r²SCAN+U single point, 13 runs (spin-polarised): from 15 s (12 atoms, 100 k-points) to 34 s (24 atoms, 48 k-points) on 4 vCPUs (AMD EPYC), summing to 5.9 min.", "r²SCAN+U single point, 7 runs (24 atoms, 48 k-points, spin-polarised): 9 to 19 s each on 16 vCPUs (AMD EPYC), summing to 85 s.", "UppASD, classical Heisenberg Monte Carlo temperature scan with the model's ground state and spin waves (4 spins and 50 couplings per cell, supercells of some thousands of spins): 22 s on 16 vCPUs (AMD EPYC).", "Together these used 52 vCPU-minutes."]}}